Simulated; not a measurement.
{"formula": "Sc4C3", "space_group": "I-43d", "property": "point defect", "of": {"defect": "P on C's site"}, "method": {"name": "r²SCAN supercell at one k-point, searched from several starting structures in PBEsol, corrected for its size, and set against HSE06's band edges", "program": "VASP 6.6.1, with our DFT code for the band edges and the permittivity, and pydefect 0.10.1 for the correction", "known_error": "Twenty donors' levels were 0.15 eV from measured ones on average, but the seven deeper than 0.1 eV were 0.4 off and the worst 1.4; formation energies were 0.5 eV off for Schottky and Frenkel pairs, nearly all in halides, and a like calculation of neutral oxygen vacancies was 0.8 eV off."}, "notes": ["Charges from +1 to −1 were calculated, in a supercell of 56 atoms whose images lie 10.2 Å apart. There, at one mean-value k-point, away from Γ, VASP relaxed eight defect structures with PBEsol, and then, with r²SCAN, the best at each charge that the defect held. A relaxation stops, often at its first step in the second functional, once it is predicted to gain under 4 meV more in the first or 8 meV in the second, and that gain is counted. One that runs out of steps may have up to 50 meV left. The size correction (after Kumagai and Oba) uses a static permittivity of 52.", "A DX centre isn't ruled out, since the search has missed that deep state of charge −1 in other such donors. Only the nearest neighbours are listed, so longer bonds may be left out.", "The remaining notes are on the crystal's structure and ground state.", "In an intermetallic compound, boride, carbide or silicide of a transition metal, the gap in r²SCAN can be too wide as well as too narrow."], "values": {"host_band_gap_eV": 1.01, "stable_charges": [1, 0], "further_charges_may_be_stable": true, "transition_levels": [{"charges": "+1/0", "above_valence_band_eV": 1.01, "below_conduction_band_eV": 0.0, "kind": "shallow donor"}], "formation_energy_with_fermi_level_at_valence_band_top_eV": {"+1": 0.99, "0": 2.0}, "formation_energy_with_fermi_level_in_mid_gap_eV": 1.5, "growth_for_these_energies": {"favours_the_defect": "most", "chemical_potentials_from_elements_at_0_K_eV": {"P": -2.64, "C": -0.3}, "in_equilibrium_with": ["solid Sc₄C₂P from OQMD"]}}, "structure": {"cell": {"a": 7.203}, "sites": [["Sc", "16c", 0.0491, 0.0491, 0.0491], ["C", "12a", 0.375, 0, 0.25]], "relaxed_in": "r²SCAN", "starting_structure": "a calculated one from the Materials Project"}, "ground_state": {"method": "r²SCAN", "program": "our DFT code", "energy_above_hull_meV_per_atom": 0, "magnetic_order": "none"}, "notes_on_the_results": {"notes": ["Aligned by the mean electrostatic potential, HSE06's valence-band top lies 0.16 eV below r²SCAN's, and its conduction-band bottom 0.27 eV above r²SCAN's, whose gap is 0.58 eV with the supercell's settings. Unless it is said below, a deep level stays put while those edges move, so its depth changes by that edge's shift.", "The level (+1/0) is shallow: no deeper state of its electron was found by a search that began in PBEsol, and a hydrogen-like model with a calculated band mass of 0.38 free-electron masses binds it by under 0.01 eV.", "At a charge of +1, it has 8 Sc at 2.48 to 2.79 Å, where C had 8 Sc at 2.25 to 2.78 Å."]}, "run_times": {"this_property": ["Our DFT code, r²SCAN single point (14 atoms, 4×4×4 k-mesh): 8 s on 4 vCPUs (AMD EPYC).", "Our DFT code, HSE06 single point with band energies (14 atoms, 5×5×5 k-mesh, bands at 2 k-points): 63 s on 16 vCPUs (AMD EPYC).", "Our DFT code, r²SCAN single point with band energies (14 atoms, 5×5×5 k-mesh, bands at 4 k-points): 8 s on 4 vCPUs (AMD EPYC).", "Our DFT code, r²SCAN DFPT Γ-point phonons, permittivity and Born charges with their ground state (14 atoms, 6×6×6 k-mesh, 10×10×10 k-mesh for the density and further k-points of its own for the field's response): 57 s on 16 vCPUs (AMD EPYC).", "pydefect, finite-size charge corrections, 7 runs: 2 s each on 4 vCPUs (AMD EPYC), summing to 14 s.", "Its runs, timed or not, include those on the perfect crystal, and any on an element, but not those behind its hull of competing phases."]}}